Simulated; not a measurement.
{"formula": "Zr4FePt", "space_group": "I422", "property": "magnetic ground state among collinear orders", "method": {"name": "r²SCAN", "program": "dft", "known_error": "On metals of V to Ni other than oxides and halides in our tests, it told rightly whether a magnet has a net moment or is an antiferromagnet in 82 of 96, made strong magnets' net moments 14% too large on average, and gave moments to 13 of 22 that have no magnetic order. Its competing phases and elements may have used any of our builds. Put on one zero, their energies agreed within 0.13 meV per atom in nine of ten, but about one magnetic run in fifty ended in another state."}, "notes": ["The moments are spins alone, and a site's is that within a sphere whose radius is about 0.4 of its atom's shortest bond.", "The values with spin–orbit coupling rest on a further run, with no atom moved and the spins started along c. All the others leave it out.", "Moments that are too large can reverse the polarisation's sign, as they do in iron.", "r²SCAN puts the magnetic metals Cr, Fe and Co too low in energy beside many of their compounds, so one that has been made can seem unstable, most of all where that element is among its competing phases.", "In our tests r²SCAN made most magnetic metals' net moments too large, a few by over half. A weak moment can be several times too large, and even a large one may not be real."], "caution": "Some of these results are doubtful; see the notes after them.", "values": {"magnetic_order": "ferromagnetic", "kind_of_order_is_decided_in_this_method": true, "net_moment_μB_per_formula_unit": 2.24, "magnetisation_T": 0.22, "site_moments_μB": {"Zr": -0.05, "Fe": 2.56, "Pt": 0.08}, "spin_polarisation_at_fermi_level_percent": -22, "with_spin_orbit": {"sizes_of_spin_moments_μB": {"Fe": 2.55}, "net_spin_moment_μB_per_formula_unit": 2.2}, "without_it_on_the_same_k_points": {"sizes_of_spin_moments_μB": {"Fe": 2.55}, "net_spin_moment_μB_per_formula_unit": 2.21}, "list_of_orders": [{"order": "parallel spins", "energy_meV_per_magnetic_atom": 0}, {"order": "spins opposed in none of the Fe–Fe pairs at 5.31 Å, 1/4 at 5.43 Å and half at 6.70 Å", "energy_meV_per_magnetic_atom": 16.5}, {"order": "spins opposed in none of the Fe–Fe pairs at 5.31 Å, half at 5.43 Å and all at 6.70 Å", "energy_meV_per_magnetic_atom": 16.9}, {"order": "spins opposed in none of the Fe–Fe pairs at 5.31 Å, all at 5.43 Å and none at 6.70 Å", "energy_meV_per_magnetic_atom": 61}, {"order": "spins opposed in all of the Fe–Fe pairs at 5.31 Å, half at 5.43 Å and all at 6.70 Å", "energy_meV_per_magnetic_atom": 71}]}, "structure": {"cell": {"a": 6.697, "c": 5.312}, "sites": [["Zr", "8j", 0.1611, 0.6611, 0.25], ["Fe", "2a", 0, 0, 0], ["Pt", "2b", 0, 0, 0.5]], "relaxed_in": "r²SCAN", "starting_structure": "a calculated one, made by putting other elements into a structure from the Materials Project or the Crystallography Open Database and relaxing it with the learned potential PET-OMat"}, "ground_state": {"method": "r²SCAN", "program": "dft", "energy_above_hull_meV_per_atom": 60}, "notes_on_the_results": {"notes": ["By their coarse meshes of k-points, the list's energies can be several meV off.", "The polarisation is averaged over about 0.1 eV, and is negative since it favours the minority spin.", "This is the lowest state found from eight collinear starts. The list's distances and energies, per Fe, are from rougher runs with fewer k-points, on the structure relaxed from parallel spins. With the two compared states relaxed and with the full k-points, the best other state (spins opposed in none of the pairs at 5.31 Å, half at 5.43 Å and all at 6.70 Å) lies 11.7 meV per Fe higher. The list leaves out further states, from +86 up."]}}